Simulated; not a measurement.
{"formula": "KFeCl4", "space_group": "Pnna", "property": "magnetic ground state among collinear orders", "method": {"name": "r²SCAN+U+rVV10 (U = 2.5 eV on Fe)", "program": "dft", "known_error": "On oxides and halides with a U in our tests, it told rightly whether a magnet has a net moment or is an antiferromagnet in 158 of 184, missed measured ordered moments by 0.3 μB on average, and gave an order to 10 of 11 that really have none. Its competing phases and elements may have used any of our builds. Put on one zero, their energies agreed within 0.13 meV per atom in nine of ten, but about one magnetic run in fifty ended in another state."}, "notes": ["The moments are spins alone, and a site's is that within a sphere whose radius is about 0.4 of its atom's shortest bond.", "A label such as Cl2 counts that element's sites, in the structure's order.", "In our tests on five chlorides and bromides, the gap in r²SCAN with a U was up to 1.5 eV too narrow."], "caution": "Some of these results are doubtful; see the notes after them.", "structure": {"cell": {"a": 7.296, "b": 9.642, "c": 9.531}, "sites": [["K", "4d", 0.1787, 0.25, 0.25], ["Fe", "4c", 0.25, 0, 0.6838], ["Cl", "8e", 0.0086, 0.0455, 0.8165], ["Cl", "8e", 0.1675, 0.679, 0.9468]], "relaxed_in": "r²SCAN+U+rVV10 (U = 2.5 eV on Fe)", "starting_structure": "a calculated one from the Materials Project"}, "values": {"magnetic_order": "antiferromagnetic", "kind_of_order_is_decided_in_this_method": true, "net_moment_μB_per_formula_unit": 0.0, "site_moments_μB": {"Fe": [3.91, -3.91], "Cl2": [0.14, -0.14], "Cl1": [0.14, -0.14]}, "list_of_orders": [{"order": "the ground state's order (spins opposed in none of the Fe–Fe pairs at 4.99 Å and all at 5.06 Å)", "energy_meV_per_magnetic_atom": -4.1}, {"order": "spins opposed in none of the Fe–Fe pairs at 4.99 Å and half at 5.06 Å", "energy_meV_per_magnetic_atom": -3.2}, {"order": "spins opposed in half of the Fe–Fe pairs at 4.99 Å and half at 5.06 Å", "energy_meV_per_magnetic_atom": -3.0}, {"order": "spins opposed in all of the Fe–Fe pairs at 4.99 Å and none at 5.06 Å", "energy_meV_per_magnetic_atom": -2.9}, {"order": "parallel spins", "energy_meV_per_magnetic_atom": 0}]}, "ground_state": {"method": "r²SCAN+U+rVV10", "program": "dft", "energy_above_hull_meV_per_atom": 0}, "notes_on_the_results": {"notes": ["By their coarse meshes of k-points, the list's energies can be several meV off.", "The crystal's relaxation began in space group P2_1 with 24 atoms in the primitive cell, and ended within 0.03 Å of the higher symmetry of space group Pnna.", "Spins are parallel out to 4.98 Å, and opposed in all of the Fe–Fe pairs at 5.06 Å and in all at 7.05 Å. The spins form alternating (100) layers, 3.6 Å apart.", "This is the lowest state found from 18 collinear starts. The list's distances and energies, per Fe, are from rougher runs with fewer k-points, on the structure relaxed from parallel spins. With the two compared states relaxed and with the full k-points, this state lies 4.2 meV per Fe below parallel spins. The list leaves out further states, from −2.8 up."]}}